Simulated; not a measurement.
{"formula": "C10H9Cl2N3O5", "space_group": "P-1", "property": "orbital make-up of the electronic states", "method": {"name": "r²SCAN+rVV10, with Löwdin's projections of the states", "program": "our DFT code", "known_error": "In our tests on 61 crystals, our DFT code and VASP agreed within 0.05 eV on a centre and 1 point on a share nine times in ten, but another choice of orbitals often changes a share by 10 to 60% of itself, and typically moves a centre by 0.1 eV, or by 0.3 for an early metal's d and 0.7 for a metal's p."}, "notes": ["Our DFT code projects the states on free atoms' orbitals, made orthogonal by Löwdin's method, and our own script averages over energy, so counts and shares are approximate.", "A shell's centre is the mean energy of the middle 80% of its filled states, over all its element's atoms, and its marks are the means around their 10% and 90% points. Its count includes its share of the bonds, so a formally empty shell has one too.", "What a shell has below the lowest energy that is counted, as in the 2s bands of N, O and F, is left out, so its count can be short.", "Energies are from the valence-band top, and states are counted down to −12 eV. A shell may have gaps between its marks, so its centre is a mean and needn't be a level. Weight in a distant band can pull a mark far out, and the centre too.", "The shares of the highest filled and the lowest empty state are means over any states that are degenerate with them. Those within 0.3 eV can differ, since a flatter band nearby can outweigh that state.", "The rest of the states lies in shells that aren't named, such as most elements' outer s, or in no orbital, as between the atoms."], "caution": "The crystal's structure or ground state is in some doubt; see the notes after the results.", "structure": {"cell": {"a": 6.464, "b": 9.3, "c": 10.912, "alpha": 106.63, "beta": 105.81, "gamma": 101.07}, "sites": [["C", "2i", 0.0379, 0.3165, 0.4865], ["C", "2i", 0.0581, 0.746, 0.6555], ["C", "2i", 0.1699, 0.8981, 0.4913], ["C", "2i", 0.1968, 0.3183, 0.953], ["C", "2i", 0.2099, 0.8923, 0.7112], ["C", "2i", 0.2117, 0.4747, 0.9337], ["C", "2i", 0.2689, 0.3202, 0.0873], ["C", "2i", 0.295, 0.6138, 0.042], ["C", "2i", 0.3519, 0.4584, 0.2016], ["C", "2i", 0.3729, 0.6153, 0.1783], ["H", "2i", 0.0121, 0.6844, 0.7186], ["H", "2i", 0.0877, 0.3609, 0.7352], ["H", "2i", 0.1658, 0.4298, 0.5382], ["H", "2i", 0.1381, 0.9173, 0.3116], ["H", "2i", 0.2909, 0.9572, 0.8195], ["H", "2i", 0.3312, 0.0853, 0.4466], ["H", "2i", 0.3759, 0.0776, 0.6733], ["H", "2i", 0.4724, 0.6568, 0.4559], ["H", "2i", 0.4494, 0.3118, 0.3895], ["O", "2i", 0.1207, 0.2002, 0.847], ["O", "2i", 0.1431, 0.4707, 0.8086], ["O", "2i", 0.4127, 0.4673, 0.323], ["O", "2i", 0.4576, 0.7359, 0.2802], ["O", "2i", 0.4937, 0.2617, 0.4557], ["N", "2i", 0.0157, 0.7555, 0.4331], ["N", "2i", 0.2259, 0.9721, 0.4132], ["N", "2i", 0.2618, 0.9665, 0.6297], ["Cl", "2i", 0.2471, 0.1435, 0.1119], ["Cl", "2i", 0.311, 0.7909, 0.0193]], "relaxed_in": "r²SCAN+rVV10", "starting_structure": "a measured one from the Crystallography Open Database"}, "values": {"filled_shells": {"C 2p": {"electrons_per_atom": 2.3, "centre_eV": -6.09, "lower_mark_eV": -9.8, "upper_mark_eV": -1.7}, "H 1s": {"electrons_per_atom": 0.5, "centre_eV": -7.44, "lower_mark_eV": -10.0, "upper_mark_eV": -4.5}, "O 2p": {"electrons_per_atom": 4.7, "centre_eV": -4.3, "lower_mark_eV": -8.3, "upper_mark_eV": -1.3}, "N 2p": {"electrons_per_atom": 3.4, "centre_eV": -5.64, "lower_mark_eV": -9.7, "upper_mark_eV": -1.6}, "Cl 3p": {"electrons_per_atom": 5.0, "centre_eV": -3.6, "lower_mark_eV": -6.8, "upper_mark_eV": -1.5}}, "shares_within_0.3_eV_of_the_valence_band_top_percent": {"C 2p": 49, "O 2p": 26, "Cl 3p": 23, "the rest": 2}, "shares_within_0.3_eV_of_the_conduction_band_bottom_percent": {"C 2p": 52, "O 2p": 44, "the rest": 3}, "shares_of_the_highest_filled_state_percent": {"C 2p": 50, "Cl 3p": 25, "O 2p": 24, "the rest": 2}, "shares_of_the_lowest_empty_state_percent": {"C 2p": 51, "O 2p": 44, "H 1s": 1, "the rest": 3}}, "ground_state": {"method": "r²SCAN+rVV10", "program": "our DFT code", "energy_above_hull_meV_per_atom": 270, "magnetic_order": "none"}, "notes_on_the_results": {"notes": ["The remaining notes are on the crystal's structure and ground state.", "Its volume ends 8% smaller than in the measured structure from which it began. The calculation leaves out thermal and zero-point expansion.", "In our tests on crystals of molecules, so narrow a gap in r²SCAN+rVV10 was typically 25 to 40% narrower than HSE06's, which may itself be too narrow."]}, "run_times": {"this_property": ["Our DFT code, r²SCAN+rVV10 single point with density of states (58 atoms, 45 k-points, 420-point k-mesh for the density of states): 4.2 min on 16 vCPUs (Intel Xeon)."]}}